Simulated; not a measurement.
{"formula": "Co3CdN", "space_group": "Pm-3m", "property": "orbital make-up of the electronic states", "method": {"name": "r²SCAN, with Löwdin's projections of the states", "program": "our DFT code", "known_error": "In our tests on 61 crystals, our DFT code and VASP agreed within 0.05 eV on a centre and 1 point on a share nine times in ten, but another choice of orbitals often changes a share by 10 to 60% of itself, and typically moves a centre by 0.1 eV, or by 0.3 for an early metal's d and 0.7 for a metal's p."}, "notes": ["Our DFT code projects the states on free atoms' orbitals, made orthogonal by Löwdin's method, and our own script averages over energy, so counts and shares are approximate.", "A shell's centre is the mean energy of the middle 80% of its filled states, over all its element's atoms, and its marks are the means around their 10% and 90% points. Its count includes its share of the bonds, so a formally empty shell has one too.", "What a shell has below the lowest energy that is counted, as in the 2s bands of N, O and F, is left out, so its count can be short.", "In our tests against measurement (in arXiv:1505.05245 and arXiv:2007.11150), r²SCAN put the d states of Zn and Cd 1.6 to 3.2 eV too high.", "Energies are from the Fermi level, and states are counted down to −12 eV, or −17 for Cd 4d. A shell may have gaps between its marks, so its centre is a mean and needn't be a level. Weight in a distant band can pull a mark far out, and the centre too.", "Densities of states are of both spins, and are converged to about 5%, except beside narrow peaks and in dips. Those at the Fermi level are averaged over about 0.1 eV, so beside a steep edge they take in its tail.", "The rest of the states lies in shells that aren't named, such as most elements' outer s, or in no orbital, as between the atoms. Most metals' empty p shells aren't projected on, so their neighbours' counts and shares take in part of that weight.", "The remaining notes are on the crystal's structure and ground state.", "r²SCAN can give a metal moments that are too large, or that the real one lacks, and can choose the wrong order.", "r²SCAN puts the magnetic metals Cr, Fe and Co too low in energy beside many of their compounds, so this crystal's energy above the hull may be too high."], "values": {"filled_shells": {"Co 3d": {"electrons_per_atom": 7.8, "centre_eV": -2.0, "lower_mark_eV": -4.7, "upper_mark_eV": -0.5}, "Cd 4d": {"electrons_per_atom": 10.0, "centre_eV": -9.16, "lower_mark_eV": -9.4, "upper_mark_eV": -8.5}, "N 2p": {"electrons_per_atom": 4.3, "centre_eV": -6.6, "lower_mark_eV": -8.2, "upper_mark_eV": -3.3}}, "states_at_the_fermi_level_per_eV_per_atom": 0.55, "mean_states_per_eV_per_atom_in_ranges_from_the_fermi_level": {"−1.5 to 0 eV": 1.34, "−0.3 to 0 eV": 0.69, "0 to 0.3 eV": 0.42, "0 to 1.5 eV": 0.55}, "shares_at_the_fermi_level_percent": {"Co 3d": 84, "N 2p": 4, "Cd 4d": 1, "the rest": 12}, "states_at_the_fermi_level_per_eV_per_atom_of_its_element": {"Co 3d": 0.77, "Cd 4d": 0.02, "N 2p": 0.11}}, "structure": {"cell": {"a": 3.822}, "sites": [["Co", "3c", 0, 0.5, 0.5], ["Cd", "1a", 0, 0, 0], ["N", "1b", 0.5, 0.5, 0.5]], "relaxed_in": "r²SCAN", "starting_structure": "a measured one from the Crystallography Open Database"}, "ground_state": {"method": "r²SCAN", "program": "our DFT code", "energy_above_hull_meV_per_atom": 77, "magnetic_order": "ferromagnetic"}, "notes_on_the_results": {"notes": ["Within 1.5 eV of the Fermi level the density of states, per eV and atom and averaged over about 0.1 eV, is highest (2.15) at −0.75 eV. It stays above half of that from −1.08 to −0.28 eV. Within 1.5 eV of the Fermi level it is lowest (0.33) at +0.35 eV."]}, "run_times": {"this_property": ["Our DFT code, r²SCAN single point with density of states (5 atoms, 9×9×9 k-mesh, 17×17×17 k-mesh for the density of states, spin-polarised): 25 s on 4 vCPUs (AMD EPYC)."]}}